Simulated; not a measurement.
{"formula": "K2ZnSiO4", "space_group": "Pca2_1", "property": "orbital make-up of the electronic states", "method": {"name": "r²SCAN, with Löwdin's projections of the states", "program": "our DFT code", "known_error": "In our tests on 61 crystals, our DFT code and VASP agreed within 0.05 eV on a centre and 1 point on a share nine times in ten, but another choice of orbitals often changes a share by 10 to 60% of itself, and typically moves a centre by 0.1 eV, or by 0.3 for an early metal's d and 0.7 for a metal's p."}, "notes": ["Our DFT code projects the states on free atoms' orbitals, made orthogonal by Löwdin's method, and our own script averages over energy, so counts and shares are approximate.", "A shell's centre is the mean energy of the middle 80% of its filled states, over all its element's atoms, and its marks are the means around their 10% and 90% points. Its count includes its share of the bonds, so a formally empty shell has one too.", "What a shell has below the lowest energy that is counted, as in the 2s bands of N, O and F, is left out, so its count can be short.", "In our tests against measurement (in arXiv:1505.05245 and arXiv:2007.11150), r²SCAN put the d states of Zn and Cd 1.6 to 3.2 eV too high.", "Energies are from the valence-band top, and states are counted down to −12 eV, or −17 for K 3p and Zn 3d. A shell may have gaps between its marks, so its centre is a mean and needn't be a level. Weight in a distant band can pull a mark far out, and the centre too.", "The shares of the highest filled and the lowest empty state are means over any states that are degenerate with them. Those within 0.3 eV can differ, since a flatter band nearby can outweigh that state.", "The remaining notes are on the crystal's structure and ground state.", "The gap in r²SCAN is typically 20 to 30% too narrow, by our tests."], "caution": "Some of these results are doubtful; see the notes after them.", "values": {"filled_shells": {"K 3p": {"electrons_per_atom": 6.0, "centre_eV": -12.07, "lower_mark_eV": -12.4, "upper_mark_eV": -11.8}, "Zn 3d": {"electrons_per_atom": 9.9, "centre_eV": -3.95, "lower_mark_eV": -5.1, "upper_mark_eV": -1.6}, "Si 3p": {"electrons_per_atom": 0.9, "centre_eV": -3.53, "lower_mark_eV": -5.0, "upper_mark_eV": -1.7}, "O 2p": {"electrons_per_atom": 5.3, "centre_eV": -2.1, "lower_mark_eV": -5.3, "upper_mark_eV": -0.3}}, "shares_within_0.3_eV_of_the_valence_band_top_percent": {"O 2p": 89, "Zn 3d": 9, "the rest": 2}, "shares_within_0.3_eV_of_the_conduction_band_bottom_percent": {"O 2p": 5, "the rest": 95}, "shares_of_the_highest_filled_state_percent": {"O 2p": 89, "Zn 3d": 9, "the rest": 2}, "shares_of_the_lowest_empty_state_percent": {"O 2p": 3, "the rest": 97}}, "structure": {"cell": {"a": 10.862, "b": 5.408, "c": 15.617}, "sites": [["K", "4a", 0.017, 0.0055, 0], ["K", "4a", 0.0153, 0.5059, 0.3761], ["K", "4a", 0.2345, 0.5548, 0.7524], ["K", "4a", 0.239, 0.0517, 0.6209], ["Zn", "4a", 0.0085, 0.5089, 0.1264], ["Zn", "4a", 0.2413, 0.0374, 0.8741], ["Si", "4a", 0.0072, 0.0107, 0.2491], ["Si", "4a", 0.2349, 0.533, 0.5026], ["O", "4a", 0.0127, 0.2824, 0.727], ["O", "4a", 0.0253, 0.8293, 0.6628], ["O", "4a", 0.0835, 0.9159, 0.829], ["O", "4a", 0.1051, 0.4071, 0.5341], ["O", "4a", 0.1497, 0.0732, 0.2766], ["O", "4a", 0.1756, 0.5666, 0.0859], ["O", "4a", 0.2042, 0.8036, 0.4609], ["O", "4a", 0.2036, 0.3516, 0.9304]], "relaxed_in": "r²SCAN", "starting_structure": "a calculated one from the Materials Project"}, "ground_state": {"method": "r²SCAN", "program": "our DFT code", "energy_above_hull_meV_per_atom": 0, "magnetic_order": "none"}, "notes_on_the_results": {"notes": ["The highest energy at which K 3p holds most of the states is −11.67 eV, and the next band begins 5.05 eV above that.", "The rest of the states lies in shells that aren't named, such as most elements' outer s, or in no orbital, as between the atoms. At the conduction-band bottom it is so large that the named shells are a poor description. Most metals' empty p shells aren't projected on, so their neighbours' counts and shares take in part of that weight."]}, "run_times": {"this_property": ["Our DFT code, r²SCAN single point with density of states (64 atoms, 45 k-points, 200-point k-mesh for the density of states): 7.1 min on 16 vCPUs (AMD EPYC)."]}}